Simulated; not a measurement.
{"formula": "InTa2F11", "space_group": "Ibam", "property": "large polarons", "method": {"name": "r²SCAN, by Fröhlich's model and Feynman's solution of it, from the band masses, the Born charges and the vibrations at Γ", "program": "dft", "known_error": "In our tests on six simple semiconductors and halides, the electrons' coupling lay within 20% of the value that follows from measurements in five (listed by Devreese, arXiv:cond-mat/0004497) and was half of it in CuCl (whose measured phonon we took from memory), and holes, edges of d or f bands and compounds of Pb, Bi or Po weren't tested."}, "notes": ["Spin–orbit coupling is left out. Where an edge is made of the levels of In or Ta, other than s levels, it can change that carrier's mass severalfold, and the other values change with the mass.", "Masses are in electron masses, at the polar phonons' energy from each band edge, and α is the Fröhlich coupling. The model leaves out short-range forces, which can trap a carrier whatever its α.", "Here k is in the reciprocal vectors of the cell that is given.", "The remaining notes are on the crystal's structure and ground state.", "The gap of a halide in r²SCAN is typically 25 to 35% too narrow, by our tests.", "With spin–orbit coupling a gap in r²SCAN is usually too narrow, so it needn't be nearer the real one than the gap without."], "caution": "Some of these results are doubtful; see the notes after them.", "structure": {"cell": {"a": 7.865, "b": 10.095, "c": 12.845}, "sites": [["In", "4a", 0, 0, 0.25], ["Ta", "8j", 0.1136, 0.3141, 0], ["F", "4d", 0.5, 0, 0], ["F", "8j", 0.1344, 0.7103, 0], ["F", "16k", 0.0989, 0.1807, 0.1034], ["F", "16k", 0.2366, 0.4034, 0.1051]], "relaxed_in": "r²SCAN", "starting_structure": "a calculated one from the Alexandria database"}, "values": {"electron_frohlich_coupling": null, "electron_polaron_binding_meV": null, "electron_polaron_mass_m_e": null, "hole_frohlich_coupling": null, "hole_polaron_binding_meV": null, "hole_polaron_mass_m_e": null, "mean_longitudinal_polar_phonon_meV": null}, "ground_state": {"method": "r²SCAN", "program": "dft", "energy_above_hull_meV_per_atom": 45, "magnetic_order": "none"}, "notes_on_the_results": {"notes": ["A vibration at Γ is imaginary, at 37i cm⁻¹, so the crystal would distort. That vibration's kinetic energy is 100% F.", "ε∞ is 2.34. What follows is for the undistorted crystal, and leaves out any vibration that stays imaginary with the long wave's own field. By the others, 1/ε∞ − 1/ε₀, as a mean over directions, is 0.342. The longitudinal polar modes that screen most lie between 11 and 83 meV. One mean stands for them only roughly. Of all this, only ε∞ counts as a value.", "Electrons, at Γ: the conductivity mass is 3.3, and α uses ⟨√m⟩² = 4.3. Summed over the polar modes, α is 17.24, and with a mean phonon of 28 meV the length √(ħ/2mω) is 5.6 Å. The polaron is bound by 967 meV, and its mass is 21000. With the band's anisotropy, the coupling is taken to add to the polaron's mass as α = 24.41 would in a round band. By direction and band, the masses run from about 1.6 to 47 or more, so one mass stands for them only roughly. The polaron's binding and mass are unsure, since so strongly coupled a carrier may well trap itself and hop, which a large polaron's model doesn't describe. None of these numbers for the electrons counts as a value, since the crystal would distort.", "Holes, at the zone-boundary point k = (0, 0, 1): the conductivity mass is 2.4, and α uses ⟨√m⟩² = 2.7, over 2 bands. Summed over the polar modes, α is 12.88, and with a mean phonon of 30 meV the length √(ħ/2mω) is 6.8 Å. The polaron is bound by 623 meV, and its mass is 2100. With the band's anisotropy, the coupling is taken to add to the polaron's mass as α = 15.31 would in a round band. The bands' mixing, which is left out, would make the polaron heavier. By direction and band, the masses run from about 1.3 to 6.1 or more, so one mass stands for them only roughly. The polaron's binding and mass are unsure, since so strongly coupled a carrier may well trap itself and hop, which a large polaron's model doesn't describe. None of these numbers for the holes counts as a value, since the crystal would distort."]}, "run_times": {"this_property": ["r²SCAN DFPT Γ-point phonons, permittivity and Born charges with their ground state (28 atoms, 3×3×3 k-mesh, further k-points of its own for the field's response): 3.0 min on 16 vCPUs (Intel Xeon).", "r²SCAN single point with band energies, 2 runs (28 atoms, 3×3×3 k-mesh, bands at 56 k-points): 21 to 31 s each on 16 vCPUs (Intel Xeon).", "Together these used 62 vCPU-minutes."]}}